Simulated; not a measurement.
{"formula": "Zr11Ni4Au9", "space_group": "Cmmm", "property": "Mössbauer parameters", "of": {"nucleus": "197Au"}, "method": {"name": "r²SCAN", "program": "dft", "known_error": "Those of linear gold(I) were 11 to 38% too small, and those of square-planar gold(III) up to 1.9 mm/s off, most of all where the measured one is near zero. These runs use the DFT code's usual PAW data, as the ground state did."}, "notes": ["The hyperfine field rests on the calculated magnetic order, leaves out its orbital and dipolar parts, which can be as large, and isn't given as a value. It has hardly been tested at this nucleus, and may be several times off.", "Spin–orbit coupling is left out, which can move the gradients at and beside Au. In our tests it moved some heavy elements' by next to nothing, and Bi's in Bi₂Se₃ by over half.", "The gradients are those of the magnetic state, whose order, uneven filling of the orbitals or slight distortion can give a site a gradient or an asymmetry that the structure's symmetry forbids.", "Where the asymmetry is near 1, the signs and Vzz's axis say little.", "The line was fitted to shifts from −1.47 to +2.45 mm/s, so one outside that range may be further off.", "The remaining notes are on the crystal's structure and ground state.", "r²SCAN can give a metal moments that are too large, or that the real one lacks, and can choose the wrong order."], "caution": "The crystal's structure or ground state is in some doubt; see the notes after the results.", "structure": {"cell": {"a": 13.203, "b": 20.198, "c": 3.302}, "sites": [["Zr", "2a", 0, 0, 0], ["Zr", "4g", 0.3039, 0, 0], ["Zr", "4i", 0, 0.1651, 0], ["Zr", "4i", 0, 0.3704, 0], ["Zr", "8p", 0.2384, 0.169, 0], ["Ni", "8q", 0.1494, 0.4015, 0.5], ["Au", "2c", 0.5, 0, 0.5], ["Au", "8q", 0.1092, 0.268, 0.5], ["Au", "8q", 0.1467, 0.0709, 0.5]], "relaxed_in": "r²SCAN", "starting_structure": "a calculated one from the Alexandria database"}, "values": {"sites": {"Au1": {"isomer_shift_mm_per_s": null, "quadrupole_splitting_mm_per_s": 2.11, "Vzz_1e21_V_per_m2": 19.9, "asymmetry": 0.04, "Vzz_axis": "along c", "contact_hyperfine_field_T": null}, "Au2": {"isomer_shift_mm_per_s": null, "quadrupole_splitting_mm_per_s": 2.39, "Vzz_1e21_V_per_m2": 19.7, "asymmetry": 0.95, "Vzz_axis": "along c", "contact_hyperfine_field_T": null}, "Au3": {"isomer_shift_mm_per_s": null, "quadrupole_splitting_mm_per_s": 2.29, "Vzz_1e21_V_per_m2": 21.4, "asymmetry": 0.22, "Vzz_axis": "along c", "contact_hyperfine_field_T": null}}}, "ground_state": {"method": "r²SCAN", "program": "dft", "energy_above_hull_meV_per_atom": 9, "magnetic_order": "antiferromagnetic", "kind_of_order_is_decided_in_this_method": false}, "notes_on_the_results": {"notes": ["The parameters are for atoms at rest. Velocities are for the γ ray of 77.3 keV. The splitting has the sign of eQVzz, for the ground level's tabulated quadrupole moment Q of +547 mb (Stone, IAEA, INDC(NDS)-0833, 2021). A site's number counts its element's sites in the structure's order.", "At Au1 the isomer shift comes out as +3.69 mm/s.", "At Au1 the calculation gives a contact hyperfine field of zero.", "At Au2 the isomer shift comes out as +4.93 mm/s.", "At Au2 the calculation gives a contact hyperfine field of size 13.4 to 18.5 T.", "At Au3 the isomer shift comes out as +5.14 mm/s.", "At Au3 the calculation gives a contact hyperfine field of size 22.3 T.", "By Löwdin's projections in the DFT code, Au1's d orbitals hold 9.54 electrons, and dxy + dx²−y² − (dxz + dyz)/2 − dz² is −0.06, with z along the axis of Vzz; Au2's d orbitals hold 9.54 electrons, and dxy + dx²−y² − (dxz + dyz)/2 − dz² is −0.02, with z along the axis of Vzz; Au3's d orbitals hold 9.52 electrons, and dxy + dx²−y² − (dxz + dyz)/2 − dz² is −0.02, with z along the axis of Vzz. These counts move charge from anions to cations, so they compare only between sites with like neighbours, and to about 0.03 electron. A positive imbalance makes Vzz more positive, but uneven p orbitals, which aren't counted, often outweigh it.", "The isomer shift is against a source in Pt, from the density at the nucleus by a straight line that is fitted to the measured shifts of 12 sites. It misses those by nearly a fifth of their range, so the shift isn't given as a value.", "The remaining notes are on the crystal's structure and ground state.", "The magnetic order is undecided, since the lowest states are too close to rank with confidence."]}, "run_times": {"this_property": ["r²SCAN single point with electric field gradients (48 atoms, 132 k-points, spin-polarised): 6.9 min on 16 vCPUs (Intel Xeon).", "r²SCAN single point with electric field gradients on a coarser k-mesh as a check (48 atoms, 66 k-points, spin-polarised): 8.5 min on 16 vCPUs (Intel Xeon).", "r²SCAN single point (48 atoms, 104 k-points, spin-polarised): 15 min on 16 vCPUs (Intel Xeon).", "Together these used 8.1 vCPU-hours."]}}